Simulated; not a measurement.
{"formula": "YIr4B4", "space_group": "P4_2/n", "property": "vacancy", "of": {"defect": "Y vacancy", "charge": 0}, "method": {"name": "r²SCAN supercell, relaxed in a fixed cell", "program": "dft", "known_error": "In 25 pure metals the vacancy's energy was 0.3 eV from the measured one on average and up to 1.1 eV off; no alloy or metallic compound was checked, and of magnetic compounds only two oxides, whose O vacancies were 0.3 and 0.9 eV too high."}, "notes": ["It is in a supercell of 72 atoms that repeats every 10.8 Å.", "In the compound the chemical potential of Y is at most its element's, and wherever it is lower, the vacancy costs less by as much.", "The values leave out spin–orbit coupling."], "caution": "Some of these results are doubtful; see the notes after them.", "structure": {"origin_choice": 2, "cell": {"a": 7.604, "c": 3.961}, "sites": [["Y", "2a", 0.25, 0.25, 0.25], ["Ir", "8g", 0.0894, 0.6408, 0.1378], ["B", "8g", 0.0274, 0.9072, 0.1396]], "relaxed_in": "r²SCAN", "starting_structure": "a calculated one from the Materials Project"}, "values": {"formation_energy_with_its_atom_put_in_its_element_eV": 4.35, "the_same_with_no_atom_moved_eV": 4.74, "element_as": "hcp Y (space group P6_3/mmc, ferromagnetic in r²SCAN, unlike the real metal; the moments lower that metal by about 40 meV per Y atom)", "change_of_net_moment_muB": 0.0}, "ground_state": {"method": "r²SCAN", "program": "dft", "energy_above_hull_meV_per_atom": 0, "magnetic_order": "none"}, "notes_on_the_results": {"notes": ["The energy with no atom moved is rough, since it adds the gain by relaxing as found on the relaxation's coarser k-points.", "Relaxing moves the nearest atoms: 12 B by between 0.10 Å inwards and 0.03 Å outwards; 8 Ir by between 0.07 Å inwards and 0.04 Å outwards.", "The final run's finer k-points raised the vacancy's energy by 0.09 eV, which is included. A learned potential (PET-OMat) gave DFT its first guess, and found no other low minimum by pushing the atoms around this vacancy."]}, "run_times": {"this_property": ["The learned potential PET-OMat, relaxations of a supercell with a vacancy (71 atoms, 1 defect position): 36 s on 16 vCPUs (AMD EPYC).", "r²SCAN relaxation in a fixed cell, 2 runs (16 k-points): 27 s (72 atoms, 5 steps) and 29 s (71 atoms, 6 steps) on 16 vCPUs (AMD EPYC).", "r²SCAN single point, 5 runs: from 18 s (18 atoms, 800 k-points) to 1.7 min (71 atoms, 200 k-points) on 16 vCPUs (AMD EPYC), summing to 3.6 min.", "r²SCAN single point (18 atoms, 64 k-points): 10 s on 4 vCPUs (AMD EPYC).", "Together these used 83 vCPU-minutes.", "Its runs, timed or not, include those on the perfect crystal, but not any shared ones behind its element's energy."]}}